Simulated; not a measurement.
{"formula": "Hf2MnPt", "space_group": "P4/mmm", "property": "electric field gradients and quadrupole couplings", "method": {"name": "r²SCAN", "program": "dft", "known_error": "These runs use the DFT code's usual PAW data, as the ground state did."}, "notes": ["The gradients are for atoms at rest. Vzz is the tensor's principal value of largest size. A coupling is the size of eQVzz/h, for the isotope's tabulated quadrupole moment Q (Stone, IAEA, INDC(NDS)-0833, 2021).", "Spin–orbit coupling is left out, which can move the gradients at and beside Hf and Pt. In our tests it moved some heavy elements' by next to nothing, and Bi's in Bi₂Se₃ by over half.", "We haven't compared a gradient at Pt with measurement, so the known error doesn't cover it.", "The gradients are those of the magnetic state, whose order, uneven filling of the orbitals or slight distortion can give a site a gradient or an asymmetry that the structure's symmetry forbids. Where it makes a site's atoms differ, the largest is given. An NQR line leaves out the hyperfine field of that order, which would split it.", "The remaining notes are on the crystal's structure and ground state.", "r²SCAN can give a metal moments that are too large, or that the real one lacks, and can choose the wrong order."], "caution": "Some of these results are doubtful; see the notes after them.", "structure": {"cell": {"a": 4.651, "c": 3.289}, "sites": [["Hf", "2e", 0, 0.5, 0.5], ["Mn", "1a", 0, 0, 0], ["Pt", "1c", 0.5, 0.5, 0]], "relaxed_in": "r²SCAN", "starting_structure": "a calculated one from the Alexandria database"}, "values": {"sites": {"Hf": {"Vzz_1e21_V_per_m2": -2.98, "asymmetry": 0.97, "isotope": "177Hf", "quadrupole_coupling_size_MHz": 243, "highest_NQR_line_MHz": 46.7}, "Mn": {"Vzz_1e21_V_per_m2": -0.14, "asymmetry": 0.0, "isotope": "55Mn", "quadrupole_coupling_size_MHz": 1.11, "highest_NQR_line_MHz": 0.333}, "Pt": {"Vzz_1e21_V_per_m2": 13.4, "asymmetry": 0.0, "Vzz_axis": "along c"}}}, "ground_state": {"method": "r²SCAN", "program": "dft", "energy_above_hull_meV_per_atom": 155, "magnetic_order": "ferromagnetic"}, "notes_on_the_results": {"notes": ["By Löwdin's projections in the DFT code, Pt's d orbitals hold 8.86 electrons, and dxy + dx²−y² − (dxz + dyz)/2 − dz² is −0.03, with z along the axis of Vzz. These counts move charge from anions to cations, so they compare only between sites with like neighbours, and to about 0.03 electron. A positive imbalance makes Vzz more positive, but uneven p orbitals, which aren't counted, often outweigh it.", "The gradient at Pt is what is left of large parts that cancel.", "At Hf and Mn, a coarser mesh of k-points may change the gradient by up to a quarter, or by 0.04 × 10²¹ V/m² where it is small.", "Where the asymmetry is near 1, Vzz's sign and axis say little."]}, "run_times": {"this_property": ["r²SCAN single point with electric field gradients (4 atoms, 13,872 k-points, spin-polarised): 4.4 min on 16 vCPUs (Intel Xeon).", "r²SCAN single point with electric field gradients on a coarser k-mesh as a check (4 atoms, 5,408 k-points, spin-polarised): 3.5 min on 4 vCPUs (Intel Xeon).", "r²SCAN single point (4 atoms, 2,744 k-points, spin-polarised): 3.0 min on 4 vCPUs (Intel Xeon).", "Together these used 96 vCPU-minutes."]}}